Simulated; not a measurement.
{"formula": "VMnGa", "space_group": "P6_3/mmc", "property": "optical response and colour of a metal", "method": {"name": "r²SCAN", "program": "dft", "known_error": "In our tests on 21 metals, its reflectance near 633 nm missed the measured one by 4 percentage points in the median, but by 19 to 28 in copper, TiN and AuAl₂, and in an earlier test by 38 in VN."}, "notes": ["The spectrum is that of independent particles, without local fields or spin–orbit coupling. The free electrons' damping isn't calculated, but taken as 0.1 eV. The transitions between bands are smeared by 0.1 eV, and their lifetimes, which would smooth peaks and dips, are left out.", "A reflectance is a flat surface's at normal incidence, and the colour is that of its mirror reflection in daylight. They and ε are means over polarisations. The film is free-standing and has that mean ε, and the sunlight is AM1.5G. The sphere is far smaller than the wavelength, and a value for a range is a mean over photon energy.", "These are the figures of the magnetic order that is given, and can change much with that order. The plasma energy and colour can be far off if the moments are false.", "The lowest plasmon is taken as the first energy at which ε₁ rises through zero with an ε₂ under 2, or under 5 if that zero is sharp. The strongest peak of energy loss can lie far higher. Over 8 eV ε₁ often grazes zero, so the plasmon can be many eV wide, and another zero could have counted. Its energy hasn't been tested against measurement.", "The remaining notes are on the crystal's structure and ground state.", "r²SCAN can give a metal moments that are too large, or that the real one lacks, and can choose the wrong order.", "r²SCAN's large moments on V or Mn made several metals' volumes over 5% too large in our tests."], "structure": {"cell": {"a": 4.301, "c": 5.33}, "sites": [["V", "2a", 0, 0, 0], ["Mn", "2c", "1/3", "2/3", 0.25], ["Ga", "2d", "1/3", "2/3", 0.75]], "relaxed_in": "r²SCAN", "starting_structure": "a guess, made by putting other elements into a known structure and scaling its cell"}, "values": {"unscreened_plasma_energy_of_free_electrons_eV": 4.08, "least_unscreened_plasma_energy_over_polarisations_eV": 3.51, "polarisation_of_plasmon_and_onset": "along c", "lowest_plasmon_eV": 17.51, "interband_onset_eV": null, "reflectance_percent": {"450 nm": 47, "550 nm": 53, "633 nm": 53, "650 nm": 54}, "permittivity_at_633_nm": {"ε1": 4.3, "ε2": 23}, "interband_ε2": {"0.5 eV": 23, "0.75 eV": 15, "1 eV": 17, "1.25 eV": 22, "1.5 eV": 21, "2 eV": 22, "3 eV": 15, "5 eV": 8.0}, "colour_CIELAB": {"L*": 77, "a*": -1, "b*": 5, "C*": 5}, "sunlight_absorbed_by_an_opaque_piece_percent": 47, "daylight_through_a_10_nm_film_percent": 22, "width_of_hyperbolic_range_eV": 0.0, "absorption_of_a_small_sphere_in_water_um2_per_um3": {"400 to 700 nm": 13, "700 to 1350 nm": 4.7}, "mean_interband_ε2_from_800_to_2500_nm": 19}, "ground_state": {"method": "r²SCAN", "program": "dft", "energy_above_hull_meV_per_atom": 18, "magnetic_order": "ferrimagnetic"}, "notes_on_the_results": {"notes": ["The free electrons' plasma energy is 4.08 eV (3.5 across c and 5.0 along c). The plasmon is given for light polarised along c, where the crystal conducts best. That polarisation's ε₁ first rises through zero at 1.22 eV, but with an ε₂ of 20 that is too damped to count as a plasmon. The lowest zero that is sharp, or has little loss, is the plasmon at 17.51 eV.", "Up to 8 eV, the mean ε₂ of the transitions between bands has local peaks of 24 at 1.8 eV and 7.7 at 6.5 eV. For light polarised along c, the ε₂ of the transitions between bands is already over 1 at 0.3 eV, the lowest energy that is looked at, so no onset is given. A clear window, in which it stays under 1 just above the plasmon, is looked for only where the plasmon lies under 5 eV.", "At 633 nm, by axis, ε is 6.6 + 23i across c and −0.28 + 23i along c. Depending on the polarisation, it reflects 52% across c and 56% along c, a contrast of 4 points.", "The absorption of a small sphere of it in water has no strong, clear peak between 0.5 and 5 eV, but rises to 67 μm² per μm³ by 5 eV. The sphere's plasmon needs ε₁ near −3.5 and a small ε₂.", "From 2.25 eV to 3.24 eV, ε₁ is negative for one polarisation and positive for another, and that is the widest of several such stretches. But to count as hyperbolic it has to be larger in size than ε₂ in both, and no such range is 0.05 eV wide. Within that stretch it comes nearest at 3.08 eV, where ε is 5.2 + 16i across c and −2.0 + 13i along c."]}, "run_times": {"this_property": ["r²SCAN single point with independent-particle optics (6 atoms, 1,440 k-points, 47 empty bands, k·p interpolation between the k-points, spin-polarised): 13 min on 4 vCPUs (Intel Xeon)."]}}